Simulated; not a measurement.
{"formula": "CoGa2O4", "space_group": "Imma", "property": "the band gap in LAK, TASK, mTASK or HLE17, semilocal stand-ins for a hybrid", "method": {"name": "a meta-GGA made for gaps, starting from the crystal as relaxed in r²SCAN+U (U = 2.3 eV on Co)", "program": "VASP 6.6.1", "settings": {"functional": "mTASK"}, "run_in": "mTASK", "in_general": "Each meta-GGA is self-consistent on the ground state's structure and magnetic order, without spin–orbit coupling. Against measured gaps, our mean signed errors for s–p semiconductors and for insulators over 4.5 eV were: TASK +0.1 and −0.5 eV, mTASK +0.4 and +0.5, LAK −0.2 and −2.4, HLE17 −0.3 and −1.7, and r²SCAN −0.6 and −2.5. All were low for oxides with empty d shells, and TASK averaged −0.7 in oxides and fluorides. VASP gives the levels, and our own scripts find the band edges. Any check in GPAW calls Libxc through a wrapper of our own for LAK and HLE17, and makes some of its PAW files afresh.", "caveats": ["The real crystal is a cubic spinel with somewhat over half its Co on octahedral sites, mixed with Ga, and the rest on tetrahedral ones. This is an ordered model with all of it on octahedral sites, in Imma, whose a and b axes lie at 45° to the cube's."]}, "values": {"band_gap_in_mTASK_in_eV": 1.57, "excess_of_the_least_direct_gap_over_the_band_gap_in_mTASK_in_eV": 0}, "structure": {"cell": {"a": 5.794, "b": 5.935, "c": 8.356}, "sites": [["Co", "4c", 0.25, 0.25, 0.25], ["Ga", "4a", 0, 0, 0], ["Ga", "4e", 0, 0.25, 0.6345], ["O", "8h", 0, 0.0043, 0.235], ["O", "8i", 0.2349, 0.25, 0.9978]], "relaxed_in": "r²SCAN+U (U = 2.3 eV on Co)", "starting_structure": "a calculated one from the Alexandria database"}, "notes_on_the_results": {"notes": ["Band gap in mTASK, by VASP, on the structure and in the magnetic order that r²SCAN+U gave: 1.57 eV, direct. That is in the zone of the magnetic cell, which is twice as large as the crystal's primitive cell and folds its bands. It has no U, but was started by a run in r²SCAN with one, in the ground state's filling of the d orbitals, and kept that filling.", "Band gap in r²SCAN+U itself, by our DFT code in the ground state: 1.70 eV, direct.", "Moments within atomic spheres in mTASK: Co 2.63 μB (r²SCAN+U has 2.59)."]}, "run_times": {"this_calculation": ["VASP, mTASK ground state and band-edge search, including its r²SCAN+U start (28 atoms, 36 k-points, spin-polarised): 55 min on 16 vCPUs (AMD EPYC)."]}}